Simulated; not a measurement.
{"material": "amorphous Si₆₄N₃₆ at 2.630 g/cm³", "family": "covalent amorphous films", "design": {"base": "Si", "second": "N", "second_percent": 36, "third": null, "third_percent": 0, "fourth": null, "fourth_percent": 0, "packing": 98}, "nominal_atomic_percent": {"N": 36.0, "Si": 64.0}, "method": "One cell of this glass, which learned potentials quenched from the melt and DFT then relaxed. One cell's values scatter about the glass's. Springs hindered gas molecules from forming while it was hot, and where there is Si they also hinder any O from bonding to C or H. The density is an input. So fast a quench leaves far more dangling bonds than a real film has, and the composition may really crystallise or unmix. VASP then calculated the cells in r²SCAN+rVV10 at one k-point, without spin. A cell counts as relaxed if no force is over 0.15 eV/Å. A learned potential proposes how the ions follow a strain or a field, and directions in which it slides are pinned. That can leave one cell's modulus a fifth too high. The moduli are Voigt's averages, an upper bound. Neighbours are counted within 0.4 Å of the sum of their covalent radii but not across four-membered rings, and their means are over the atoms other than hydrogen. The mean bond length averages each kind of bond's median, and leaves out bonds to hydrogen. The formation energy is from the elements' crystals and molecules, whose runs had their own cutoff and k-meshes, with no correction. The electrons' responses are plain r²SCAN's. The spectrum is of independent electrons on a finer mesh, with the empty bands raised by HSE06's shift. The index is at 633 nm, from ε∞ in a finite field, with that spectrum's dispersion. A defect's absorption can pull a cell's index below √ε∞.", "check_against_measurements": {"summary": "Against measurements on deposited films, at their measured densities, this method's mean error, and its root-mean-square error in a change, were: Young's modulus 15% high and 31% (9 cases, and 4 with no value); index 31% high and 76% (10 cases, and 7 with no value); dielectric constant κ 4% low and 23% (13 cases, and 1 with no value). Over amorphous materials of all sorts, they were 1% high and 2% for 50 bond lengths, and 1% high and 13% for 53 coordination numbers. The index did no better than predicting no change. No formation energy or thermal conductivity was compared.", "properties": {"Young's modulus": {"bar": "missed, with an error in a change of 31%, against a bar of 22% and 143% for predicting no change", "least_change_taken_as_resolved": "37%"}, "dielectric constant κ": {"bar": "missed, with an error in a change of 23%, against a bar of 15% and 40% for predicting no change", "least_change_taken_as_resolved": "27%"}, "mean bond length": {"bar": "missed, with an error in a change of 2.7% among films, against a bar of 2% and 22% for predicting no change", "least_change_taken_as_resolved": "4%"}, "mean coordination number": {"bar": "missed, with an error in a change of 13% (15% among films), against a bar of 10% and 69% for predicting no change", "least_change_taken_as_resolved": "17%"}}, "failed": {"refractive index": "an error in a change of 76%, against a bar of 3.5% and 18% for predicting no change"}}, "atoms_in_the_cell": {"N": 36, "Si": 64}, "density_g_per_cm3": 2.63, "youngs_modulus_gpa": 177.513, "mean_coordination": 3.66, "mean_bond_length_angstrom": 2.001, "formation_energy_ev_per_atom": -0.548, "pressure_gpa": -0.309, "static_dielectric_constant": 12.511, "refractive_index": 3.236, "bulk_modulus_gpa": 111.803, "shear_modulus_gpa": 71.846, "electronic_dielectric_constant": 8.965, "hse06_gap_between_levels_at_gamma_ev": 0.896, "failures": [], "structure_from_the_learned_potential": {"cubic_cell_side_angstrom": 11.327, "positions_angstrom": {"N": [[6.197, 0.936, 5.012], [5.799, 5.128, 10.423], [5.645, 2.048, 7.464], [5.567, 0.844, 1.13], [5.632, 10.591, 10.005], [1.265, 10.04, 7.187], [8.462, 0.908, 1.509], [3.922, 6.38, 8.912], [10.948, 6.182, 6.193], [7.728, 9.679, 8.443], [1.155, 9.676, 1.397], [5.812, 4.908, 7.546], [8.146, 0.712, 7.058], [10.564, 11.139, 0.118], [1.511, 7.472, 8.059], [7.378, 3.371, 5.776], [10.286, 10.862, 5.765], [3.694, 9.17, 8.677], [7.784, 3.434, 8.66], [8.839, 1.49, 4.376], [1.043, 1.091, 9.793], [1.247, 9.626, 9.958], [10.303, 10.819, 8.589], [6.796, 2.734, 2.927], [3.216, 11.012, 11.23], [7.921, 9.761, 11.323], [5.549, 10.65, 7.21], [3.937, 3.517, 9.036], [5.74, 7.809, 7.398], [6.157, 7.867, 10.004], [10.738, 11.316, 2.994], [3.591, 0.743, 8.696], [7.043, 2.881, 0.122], [3.401, 8.268, 0.48], [10.305, 8.397, 7.041], [8.338, 0.819, 9.972]], "Si": [[0.01, 2.626, 6.743], [2.517, 6.069, 7.936], [8.468, 4.734, 5.91], [8.602, 11.205, 8.516], [7.26, 2.206, 4.481], [11.22, 7.05, 7.654], [8.109, 2.572, 10.115], [2.582, 0.677, 4.707], [3.638, 3.061, 10.741], [2.725, 0.98, 10.191], [6.396, 0.711, 6.692], [5.752, 6.323, 6.466], [2.304, 4.745, 0.336], [2.868, 8.075, 4.624], [7.047, 6.323, 10.233], [2.007, 1.331, 2.398], [1.785, 9.959, 5.487], [4.915, 8.813, 1.397], [0.107, 5.003, 3.279], [3.526, 6.077, 5.683], [9.807, 7.419, 5.651], [6.922, 9.439, 9.951], [5.19, 3.566, 2.689], [6.621, 9.261, 7.091], [4.866, 4.952, 8.991], [8.413, 5.112, 8.492], [4.939, 10.849, 0.245], [4.798, 7.83, 8.85], [0.325, 2.583, 9.186], [6.797, 8.781, 4.809], [1.341, 4.624, 9.443], [6.649, 3.403, 7.348], [4.335, 1.412, 2.264], [4.803, 0.252, 4.185], [5.627, 3.871, 0.273], [9.072, 0.394, 3.052], [2.29, 9.561, 0.084], [0.311, 11.178, 1.54], [1.676, 6.853, 2.99], [9.985, 5.008, 1.374], [10.566, 5.751, 9.493], [9.497, 1.055, 5.94], [0.089, 10.964, 9.925], [8.236, 6.555, 0.889], [3.379, 4.123, 4.3], [0.306, 8.184, 1.741], [7.351, 8.695, 1.313], [3.981, 2.214, 7.871], [7.571, 6.598, 4.958], [3.297, 6.681, 1.271], [4.736, 9.215, 3.736], [10.109, 8.297, 3.511], [4.577, 10.68, 8.639], [1.977, 9.089, 8.46], [8.21, 9.58, 3.261], [10.404, 6.991, 0.152], [6.997, 1.801, 1.452], [8.83, 11.275, 0.096], [2.441, 2.537, 6.033], [10.856, 10.02, 7.159], [10.728, 4.587, 5.533], [11.084, 10.224, 4.338], [10.093, 3.618, 10.708], [1.82, 3.685, 2.484]]}}, "structure_relaxed_by_dft": {"cubic_cell_side_angstrom": 11.327, "positions_angstrom": {"N": [[6.221, 0.938, 5.016], [5.796, 5.121, 10.418], [5.644, 2.063, 7.447], [5.563, 0.836, 1.119], [5.616, 10.587, 10.013], [1.244, 10.022, 7.189], [8.467, 0.902, 1.519], [3.921, 6.379, 8.915], [10.957, 6.188, 6.164], [7.728, 9.696, 8.466], [1.133, 9.665, 1.402], [5.823, 4.92, 7.546], [8.16, 0.726, 7.069], [10.571, 11.149, 0.126], [1.503, 7.472, 8.056], [7.395, 3.399, 5.776], [10.275, 10.847, 5.772], [3.693, 9.172, 8.651], [7.797, 3.454, 8.666], [8.849, 1.495, 4.38], [1.045, 1.094, 9.785], [1.244, 9.634, 9.952], [10.296, 10.814, 8.599], [6.796, 2.721, 2.924], [3.194, 11.016, 11.234], [7.922, 9.768, 0.015], [5.568, 10.653, 7.216], [3.926, 3.518, 9.017], [5.769, 7.797, 7.4], [6.151, 7.877, 9.998], [10.741, 11.304, 3.011], [3.595, 0.755, 8.697], [7.031, 2.878, 0.125], [3.392, 8.276, 0.471], [10.274, 8.379, 7.037], [8.345, 0.837, 9.987]], "Si": [[0.018, 2.631, 6.737], [2.518, 6.072, 7.934], [8.469, 4.78, 5.918], [8.602, 11.22, 8.534], [7.274, 2.222, 4.482], [11.217, 7.039, 7.637], [8.117, 2.595, 10.129], [2.605, 0.619, 4.715], [3.611, 3.076, 10.736], [2.727, 0.985, 10.192], [6.41, 0.717, 6.699], [5.75, 6.322, 6.448], [2.329, 4.768, 0.373], [2.835, 8.054, 4.606], [7.027, 6.342, 10.252], [2.02, 1.286, 2.412], [1.778, 9.939, 5.501], [4.909, 8.789, 1.399], [0.114, 4.988, 3.253], [3.512, 6.067, 5.681], [9.779, 7.403, 5.63], [6.918, 9.452, 9.97], [5.187, 3.541, 2.682], [6.65, 9.261, 7.105], [4.863, 4.948, 8.986], [8.371, 5.156, 8.5], [4.922, 10.822, 0.259], [4.798, 7.83, 8.842], [0.364, 2.601, 9.189], [6.793, 8.78, 4.832], [1.327, 4.664, 9.488], [6.655, 3.414, 7.349], [4.35, 1.393, 2.282], [4.83, 0.236, 4.195], [5.609, 3.864, 0.267], [9.067, 0.383, 3.069], [2.275, 9.553, 0.089], [0.314, 11.178, 1.549], [1.713, 6.812, 2.921], [10.006, 5.043, 1.35], [10.535, 5.781, 9.489], [9.514, 1.057, 5.943], [0.088, 10.964, 9.924], [8.222, 6.561, 0.904], [3.377, 4.118, 4.276], [0.29, 8.162, 1.759], [7.331, 8.702, 1.338], [3.976, 2.221, 7.852], [7.522, 6.565, 4.818], [3.463, 6.669, 1.287], [4.736, 9.195, 3.743], [10.07, 8.295, 3.502], [4.578, 10.687, 8.635], [1.973, 9.089, 8.459], [8.189, 9.585, 3.28], [10.365, 7.038, 0.121], [6.994, 1.786, 1.445], [8.835, 11.276, 0.104], [2.448, 2.512, 6.007], [10.833, 10.003, 7.17], [10.725, 4.59, 5.517], [11.083, 10.199, 4.353], [10.129, 3.627, 10.689], [1.805, 3.635, 2.467]]}}, "run_times": ["melt and quenches on learned NEPs in LAMMPS, and an anneal on PET-MAD-S 1.6, 6 runs (100 atoms): 5,206 to 5,975 s each on 4 vCPUs (AMD EPYC).", "r²SCAN+rVV10 relaxation in VASP, 6 runs (100 atoms): 214 to 528 s each on 16 vCPUs (AMD EPYC, Intel Xeon).", "r²SCAN response to a field in VASP, 4 runs (100 atoms): 847 to 1,585 s each on 16 vCPUs (AMD EPYC, Intel Xeon).", "r²SCAN+rVV10 force constants in VASP, 4 runs (100 atoms): 647 to 889 s each on 16 vCPUs (AMD EPYC, Intel Xeon).", "r²SCAN+rVV10 elastic constants in VASP, 6 runs (100 atoms): 549 to 862 s each on 16 vCPUs (AMD EPYC, Intel Xeon).", "HSE06 levels in VASP, 4 runs (100 atoms): 98 to 390 s each on 16 vCPUs (AMD EPYC, Intel Xeon).", "r²SCAN optical spectrum in VASP, 4 runs (100 atoms): 233 to 512 s each on 16 vCPUs (AMD EPYC)."]}